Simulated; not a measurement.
{"formula": "SrPdAuSn2", "space_group": "P4/nmm", "property": "Mössbauer parameters", "of": {"nucleus": "197Au"}, "method": {"name": "r²SCAN", "program": "dft", "known_error": "Those of linear gold(I) were 11 to 38% too small, and those of square-planar gold(III) up to 1.9 mm/s off, most of all where the measured one is near zero."}, "notes": ["Spin–orbit coupling is left out, which can move the gradients at and beside Au and Sn. In our tests it moved some heavy elements' by next to nothing, and Bi's in Bi₂Se₃ by over half.", "The line was fitted to shifts from −1.47 to +2.45 mm/s, so one outside that range may be further off."], "structure": {"origin_choice": 2, "cell": {"a": 4.722, "c": 10.806}, "sites": [["Sr", "2c", 0.25, 0.25, 0.2444], ["Pd", "2c", 0.25, 0.25, 0.6211], ["Au", "2a", 0.75, 0.25, 0], ["Sn", "2b", 0.75, 0.25, 0.5], ["Sn", "2c", 0.25, 0.25, 0.864]], "relaxed_in": "r²SCAN", "starting_structure": "a calculated one from the Open Quantum Materials Database"}, "values": {"sites": {"Au": {"isomer_shift_mm_per_s": null, "quadrupole_splitting_mm_per_s": -0.46, "Vzz_1e21_V_per_m2": -4.32, "asymmetry": 0, "Vzz_axis": "along c"}}}, "ground_state": {"method": "r²SCAN", "program": "dft", "energy_above_hull_meV_per_atom": 22, "magnetic_order": "none"}, "notes_on_the_results": {"notes": ["The parameters are for atoms at rest. Velocities are for the γ ray of 77.3 keV. The splitting has the sign of eQVzz, for the ground level's tabulated quadrupole moment Q of +547 mb (Stone, IAEA, INDC(NDS)-0833, 2021).", "At Au the isomer shift comes out as +2.86 mm/s.", "By Löwdin's projections in the DFT code, Au's d orbitals hold 9.66 electrons, and dxy + dx²−y² − (dxz + dyz)/2 − dz² is +0.01, with z along the axis of Vzz. These counts move charge from anions to cations, so they compare only between sites with like neighbours, and to about 0.03 electron. A positive imbalance makes Vzz more positive, but uneven p orbitals, which aren't counted, often outweigh it.", "The isomer shift is against a source in Pt, from the density at the nucleus by a straight line that is fitted to the measured shifts of 12 sites. It misses those by nearly a fifth of their range, so the shift isn't given as a value."]}, "run_times": {"this_property": ["r²SCAN single point with electric field gradients (10 atoms, 1,620 k-points): 2.6 min on 4 vCPUs (Intel Xeon).", "r²SCAN single point with electric field gradients on a coarser k-mesh as a check (10 atoms, 768 k-points): 53 s on 4 vCPUs (Intel Xeon).", "r²SCAN single point (10 atoms, 384 k-points): 31 s on 4 vCPUs (AMD EPYC).", "Together these used 16 vCPU-minutes."]}}